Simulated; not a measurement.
{"formula": "Mg8PdCu2", "space_group": "Immm", "property": "electric field gradients and quadrupole couplings", "method": {"name": "r²SCAN", "program": "our DFT code", "known_error": "In our tests on 74 crystals, 83 quadrupole couplings of various elements lay typically 10% from the measured ones, and within 25% four times in five, though small ones can be far off."}, "notes": ["The gradients are for atoms at rest. Vzz is the tensor's principal value of largest size. A coupling is the size of eQVzz/h, for the isotope's tabulated quadrupole moment Q (Stone, IAEA, INDC(NDS)-0833, 2021). A site's number counts its element's sites in the structure's order.", "The gradient at Pd is what is left of large parts that cancel. In our repeats of gradients over 0.3 × 10²¹ V/m² that passed our other checks, our DFT code's and VASP's sizes differed by over a quarter at 3 of 36 sites of Pd and 12 of 55 of Pt."], "caution": "Some of these results are doubtful; see the notes after them.", "structure": {"cell": {"a": 4.441, "b": 7.385, "c": 12.328}, "sites": [["Mg", "4g", 0, 0.3091, 0], ["Mg", "4i", 0, 0, 0.1423], ["Mg", "8l", 0, 0.2189, 0.3426], ["Pd", "2b", 0, 0.5, 0.5], ["Cu", "4j", 0.5, 0, 0.3061]], "relaxed_in": "r²SCAN", "starting_structure": "a calculated one from the Alexandria database"}, "values": {"sites": {"Mg1": {"Vzz_1e21_V_per_m2": 0.68, "asymmetry": 0.58, "isotope": "25Mg", "quadrupole_coupling_size_MHz": 3.25, "highest_NQR_line_MHz": 0.921}, "Mg2": {"Vzz_1e21_V_per_m2": 1.11, "asymmetry": 0.38, "isotope": "25Mg", "quadrupole_coupling_size_MHz": 5.36, "highest_NQR_line_MHz": 1.57}, "Mg3": {"Vzz_1e21_V_per_m2": 0.95, "asymmetry": 0.57, "isotope": "25Mg", "quadrupole_coupling_size_MHz": 4.57, "highest_NQR_line_MHz": 1.3}, "Pd": {"Vzz_1e21_V_per_m2": -2.94, "asymmetry": 0.67, "isotope": "105Pd", "quadrupole_coupling_size_MHz": 46.9, "highest_NQR_line_MHz": 13.1}, "Cu": {"Vzz_1e21_V_per_m2": -0.85, "asymmetry": 0.85, "Vzz_axis": "along a", "isotope": "63Cu", "quadrupole_coupling_size_MHz": 4.51, "highest_NQR_line_MHz": 2.51}}}, "ground_state": {"method": "r²SCAN", "program": "our DFT code", "energy_above_hull_meV_per_atom": 62, "magnetic_order": "none"}, "notes_on_the_results": {"notes": ["At Cu, a coarser mesh of k-points changes the gradient by 10%.", "By Löwdin's projections, Cu's d orbitals hold 9.86 electrons, and dxy + dx²−y² − (dxz + dyz)/2 − dz² is 0.00, with z along the axis of Vzz. These counts move charge from anions to cations, so they compare only between sites with like neighbours, and to about 0.03 electron. A positive imbalance makes Vzz more positive, but uneven p orbitals, which aren't counted, often outweigh it.", "At Mg1, Mg2, Mg3 and Pd, a coarser mesh of k-points may change the gradient by up to a quarter, or by 0.04 × 10²¹ V/m² where it is small.", "Where the asymmetry is near 1, Vzz's sign and axis say little."]}, "run_times": {"this_property": ["Our DFT code, r²SCAN single point with electric field gradients (11 atoms, 960 k-points): 20 s on 16 vCPUs (Intel Xeon).", "Our DFT code, r²SCAN single point with electric field gradients (11 atoms, 480 k-points): 53 s on 4 vCPUs (Intel Xeon).", "Our DFT code, r²SCAN single point (11 atoms, 480 k-points): 51 s on 4 vCPUs (Intel Xeon).", "Together these used 12 vCPU-minutes."]}}